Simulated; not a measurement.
{"material": "Si/Si₀.₂₅Ge₀.₆₂₅Sn₀.₁₂₅ on Si₀.₇₅Ge₀.₂₅(001)", "family": "junctions of silicon, germanium and tin", "design": {"substrate": "Si0.75Ge0.25", "face": "001", "first": "Si", "second": "Si0.25Ge0.625Sn0.125"}, "junction": "Si/Si₀.₂₅Ge₀.₆₂₅Sn₀.₁₂₅ on Si₀.₇₅Ge₀.₂₅(001)", "substrate": "Si0.75Ge0.25", "face": "001", "method": "VASP. Each layer is strained to the substrate's lattice and relaxed in r²SCAN+rVV10. Its band edges are HSE06's, plus the shift that spin–orbit coupling gives the valence edge in r²SCAN. A superlattice of the two, relaxed in r²SCAN, lines them up. An alloy's conduction edge is the centre of its lowest unfolded valley. Its valence edge comes from the centre of its cell's three top levels, split again by the standard three-band formula, with its parents' calculated splitting under this strain and the cell's own strength of spin–orbit coupling.", "check_against_measurements": {"summary": "Against 19 measured junctions on (001), the barrier for holes missed by 0.10 eV on average, which passed narrowly. Most were measured by only one laboratory each, 17 have pure silicon as one side, and only three differ in tin, by up to 10%. The four barriers for electrons all join silicon to alloys with at most 35% germanium, so those in germanium-rich or tin alloys are unchecked, as are junctions of germanium with its tin alloys, the (110) face and the gaps.", "properties": {"barrier for holes": {"bar": "met", "least_change_taken_as_resolved": "0.2 eV"}, "barrier for electrons": {"bar": "missed, with only four measured junctions against the six needed, though those were 0.05 eV off on average", "least_change_taken_as_resolved": "0.2 eV"}}}, "limits": "The atoms are at rest and the interfaces abrupt. Each layer is taken as coherent and uniform, whether or not it could be grown so. This method's gaps are mostly too small, by up to about 0.3 eV in cubic III–V compounds, 0.5 in cubic II–VI ones and 0.9 in ZnO, so it can close a narrow gap that is really open. Against the centre of the top levels in cells of 256 atoms, in r²SCAN without spin–orbit coupling, an alloy's valence edge was mostly within 0.04 eV, but up to 0.12 too low in alloys of very unlike anions, whose highest, partly localised level lay up to 0.18 above it. The small cell also mixes the valleys, so the conduction edge can lie 0.3 eV above the cell's lowest level, and is then uncertain by about 0.1.", "definition": "A barrier is the step in energy that a carrier meets in passing from the first layer into the second, as the mean of the superlattice's two interfaces. For electrons it is the second layer's conduction edge less the first's, and for holes the first layer's valence edge less the second's.", "barriers_eV": {"HSE06": {"electrons": 0.352, "holes": -0.841}, "HSE06 with spin–orbit coupling": {"electrons": 0.352, "holes": -0.926}}, "alignment_as_calculated": "of type II, with electrons in the first layer and holes in the second, whose edges lie 0.03 eV apart (within the method's error of touching)", "first_layer": {"material": "Si", "cell": "four atoms", "unstrained_a_by_Vegards_law_A": 5.432, "mean_strain_in_plane_percent": 0.99, "strain_along_growth_axis_percent": -0.77, "mean_tensile_stress_in_plane_GPa": 1.8, "mean_bond_lengths_A": {"Si–Si": 2.362}, "band_gap_eV": {"HSE06": 0.964, "HSE06 with spin–orbit coupling": 0.961}, "HSE06_valleys_above_conduction_edge_eV": {"Δ": [0.16, 0.16, 0.0], "X": [0.31, 0.31, 0.16], "L": [1.12, 1.12, 1.12, 1.12], "Γ": [2.22]}, "r2SCAN_splitting_of_top_two_valence_bands_eV": 0.117, "structure_before_relaxing": {"cell_A": [[3.879, 0.0, 0.0], [0.0, 3.879, 0.0], [0.0, 0.0, 5.382]], "symbols": ["Si", "Si", "Si", "Si"], "positions_A": [[0.0, 0.0, 0.673], [1.94, 0.0, 2.018], [1.94, 1.94, 3.364], [0.0, 1.94, 4.709]]}, "structure_after_relaxing": {"cell_A": [[3.879, 0.0, 0.0], [0.0, 3.879, 0.0], [0.0, 0.0, 5.39]], "symbols": ["Si", "Si", "Si", "Si"], "positions_A": [[-0.0, 0.0, 0.674], [1.94, -0.0, 2.021], [1.94, 1.94, 3.369], [0.0, 1.94, 4.716]]}}, "second_layer": {"material": "Si0.25Ge0.625Sn0.125", "cell": "one special quasirandom structure of 32 atoms", "unstrained_a_by_Vegards_law_A": 5.706, "mean_strain_in_plane_percent": -3.86, "strain_along_growth_axis_percent": 2.79, "mean_tensile_stress_in_plane_GPa": -6.1, "mean_bond_lengths_A": {"Ge–Ge": 2.422, "Ge–Sn": 2.547, "Si–Ge": 2.382, "Si–Si": 2.352, "Si–Sn": 2.51, "Sn–Sn": 2.677}, "band_gap_eV": {"HSE06": 0.476, "HSE06 with spin–orbit coupling": 0.387}, "HSE06_valleys_above_conduction_edge_eV": {"Δ": [0.01, 0.0, 0.57], "X": [0.13, 0.09, 0.63], "L": [0.24, 0.28, 0.23, 0.3], "Γ": [0.86]}, "splitting_of_top_two_valence_bands_from_its_parents_under_this_strain_eV": 0.147, "small_cells_own_highest_level_above_the_valence_edge_eV": 0.025, "structure_before_relaxing": {"cell_A": [[7.758, 0.0, 0.0], [0.0, 7.758, 0.0], [0.0, 0.0, 11.842]], "symbols": ["Ge", "Si", "Ge", "Ge", "Ge", "Si", "Si", "Ge", "Ge", "Ge", "Si", "Ge", "Ge", "Ge", "Sn", "Sn", "Ge", "Sn", "Ge", "Ge", "Si", "Sn", "Ge", "Si", "Ge", "Ge", "Ge", "Ge", "Si", "Ge", "Si", "Ge"], "positions_A": [[0.0, 0.0, 0.74], [1.94, 0.0, 2.22], [1.94, 1.94, 3.701], [0.0, 1.94, 5.181], [0.0, 0.0, 6.661], [1.94, 0.0, 8.141], [1.94, 1.94, 9.621], [0.0, 1.94, 11.102], [0.0, 3.879, 0.74], [1.94, 3.879, 2.22], [1.94, 5.819, 3.701], [0.0, 5.819, 5.181], [0.0, 3.879, 6.661], [1.94, 3.879, 8.141], [1.94, 5.819, 9.621], [0.0, 5.819, 11.102], [3.879, 0.0, 0.74], [5.819, 0.0, 2.22], [5.819, 1.94, 3.701], [3.879, 1.94, 5.181], [3.879, 0.0, 6.661], [5.819, 0.0, 8.141], [5.819, 1.94, 9.621], [3.879, 1.94, 11.102], [3.879, 3.879, 0.74], [5.819, 3.879, 2.22], [5.819, 5.819, 3.701], [3.879, 5.819, 5.181], [3.879, 3.879, 6.661], [5.819, 3.879, 8.141], [5.819, 5.819, 9.621], [3.879, 5.819, 11.102]]}, "structure_after_relaxing": {"cell_A": [[7.758, 0.0, 0.0], [0.0, 7.758, 0.0], [0.0, 0.0, 11.731]], "symbols": ["Ge", "Si", "Ge", "Ge", "Ge", "Si", "Si", "Ge", "Ge", "Ge", "Si", "Ge", "Ge", "Ge", "Sn", "Sn", "Ge", "Sn", "Ge", "Ge", "Si", "Sn", "Ge", "Si", "Ge", "Ge", "Ge", "Ge", "Si", "Ge", "Si", "Ge"], "positions_A": [[0.124, 0.107, 0.778], [1.982, -0.009, 2.228], [1.974, 1.926, 3.652], [0.022, 1.968, 5.105], [0.09, 0.024, 6.525], [1.979, 0.152, 7.947], [1.979, 1.935, 9.487], [0.083, 1.974, 10.98], [0.012, 3.78, 0.865], [1.97, 3.89, 2.25], [1.961, 5.833, 3.629], [0.072, 5.8, 5.111], [-0.0, 3.867, 6.602], [1.974, 3.743, 7.969], [2.014, 5.845, 9.369], [-0.066, 5.794, 11.054], [3.779, 0.031, 0.655], [5.796, 0.028, 2.225], [5.793, 2.013, 3.781], [3.859, 1.97, 5.164], [3.785, 0.035, 6.504], [5.779, -0.012, 8.055], [5.798, 2.015, 9.64], [3.818, 1.956, 10.972], [3.86, 3.827, 0.743], [5.786, 3.837, 2.247], [5.805, 5.737, 3.758], [3.81, 5.799, 5.166], [3.864, 3.855, 6.584], [5.766, 3.877, 8.056], [5.712, 5.721, 9.542], [3.919, 5.779, 11.05]]}}, "superlattice_before_relaxing": {"cell_A": [[7.758, 0.0, 0.0], [0.0, 7.758, 0.0], [0.0, 0.0, 33.767]], "symbols": ["Si", "Si", "Si", "Si", "Si", "Si", "Si", "Si", "Si", "Si", "Si", "Si", "Si", "Si", "Si", "Si", "Si", "Si", "Si", "Si", "Si", "Si", "Si", "Si", "Si", "Si", "Si", "Si", "Si", "Si", "Si", "Si", "Si", "Si", "Si", "Si", "Si", "Si", "Si", "Si", "Si", "Si", "Si", "Si", "Si", "Si", "Si", "Si", "Ge", "Si", "Ge", "Ge", "Ge", "Si", "Si", "Ge", "Ge", "Ge", "Si", "Ge", "Ge", "Ge", "Sn", "Sn", "Ge", "Sn", "Ge", "Ge", "Si", "Sn", "Ge", "Si", "Ge", "Ge", "Ge", "Ge", "Si", "Ge", "Si", "Ge", "Ge", "Si", "Ge", "Ge", "Ge", "Ge", "Si", "Ge", "Ge", "Sn", "Ge", "Ge", "Ge", "Ge", "Ge", "Ge"], "positions_A": [[0.0, 0.0, 0.674], [1.94, 0.0, 2.021], [1.94, 1.94, 3.369], [0.0, 1.94, 4.716], [0.0, 0.0, 6.064], [1.94, 0.0, 7.411], [1.94, 1.94, 8.759], [0.0, 1.94, 10.106], [0.0, 0.0, 11.454], [1.94, 0.0, 12.801], [1.94, 1.94, 14.149], [0.0, 1.94, 15.497], [0.0, 3.879, 0.674], [1.94, 3.879, 2.021], [1.94, 5.819, 3.369], [0.0, 5.819, 4.716], [0.0, 3.879, 6.064], [1.94, 3.879, 7.411], [1.94, 5.819, 8.759], [0.0, 5.819, 10.106], [0.0, 3.879, 11.454], [1.94, 3.879, 12.801], [1.94, 5.819, 14.149], [0.0, 5.819, 15.497], [3.879, 0.0, 0.674], [5.819, 0.0, 2.021], [5.819, 1.94, 3.369], [3.879, 1.94, 4.716], [3.879, 0.0, 6.064], [5.819, 0.0, 7.411], [5.819, 1.94, 8.759], [3.879, 1.94, 10.106], [3.879, 0.0, 11.454], [5.819, 0.0, 12.801], [5.819, 1.94, 14.149], [3.879, 1.94, 15.497], [3.879, 3.879, 0.674], [5.819, 3.879, 2.021], [5.819, 5.819, 3.369], [3.879, 5.819, 4.716], [3.879, 3.879, 6.064], [5.819, 3.879, 7.411], [5.819, 5.819, 8.759], [3.879, 5.819, 10.106], [3.879, 3.879, 11.454], [5.819, 3.879, 12.801], [5.819, 5.819, 14.149], [3.879, 5.819, 15.497], [0.124, 0.107, 16.948], [1.982, 7.75, 18.398], [1.974, 1.926, 19.822], [0.022, 1.968, 21.276], [0.09, 0.024, 22.695], [1.979, 0.152, 24.118], [1.979, 1.935, 25.658], [0.083, 1.974, 27.151], [0.012, 3.78, 17.035], [1.97, 3.89, 18.42], [1.961, 5.833, 19.8], [0.072, 5.8, 21.281], [7.758, 3.867, 22.772], [1.974, 3.743, 24.139], [2.014, 5.845, 25.54], [7.692, 5.794, 27.225], [3.779, 0.031, 16.825], [5.796, 0.028, 18.395], [5.793, 2.013, 19.951], [3.859, 1.97, 21.334], [3.785, 0.035, 22.675], [5.779, 7.747, 24.226], [5.798, 2.015, 25.81], [3.818, 1.956, 27.143], [3.86, 3.827, 16.913], [5.786, 3.837, 18.417], [5.805, 5.737, 19.929], [3.81, 5.799, 21.336], [3.864, 3.855, 22.755], [5.766, 3.877, 24.226], [5.712, 5.721, 25.712], [3.919, 5.779, 27.22], [0.124, 0.107, 28.679], [1.982, 7.75, 30.129], [1.974, 1.926, 31.553], [0.022, 1.968, 33.006], [0.012, 3.78, 28.766], [1.97, 3.89, 30.151], [1.961, 5.833, 31.531], [0.072, 5.8, 33.012], [3.779, 0.031, 28.556], [5.796, 0.028, 30.126], [5.793, 2.013, 31.682], [3.859, 1.97, 33.065], [3.86, 3.827, 28.644], [5.786, 3.837, 30.148], [5.805, 5.737, 31.66], [3.81, 5.799, 33.067]]}, "superlattice_after_relaxing": {"cell_A": [[7.758, 0.0, 0.0], [0.0, 7.758, 0.0], [0.0, 0.0, 33.767]], "symbols": ["Si", "Si", "Si", "Si", "Si", "Si", "Si", "Si", "Si", "Si", "Si", "Si", "Si", "Si", "Si", "Si", "Si", "Si", "Si", "Si", "Si", "Si", "Si", "Si", "Si", "Si", "Si", "Si", "Si", "Si", "Si", "Si", "Si", "Si", "Si", "Si", "Si", "Si", "Si", "Si", "Si", "Si", "Si", "Si", "Si", "Si", "Si", "Si", "Ge", "Si", "Ge", "Ge", "Ge", "Si", "Si", "Ge", "Ge", "Ge", "Si", "Ge", "Ge", "Ge", "Sn", "Sn", "Ge", "Sn", "Ge", "Ge", "Si", "Sn", "Ge", "Si", "Ge", "Ge", "Ge", "Ge", "Si", "Ge", "Si", "Ge", "Ge", "Si", "Ge", "Ge", "Ge", "Ge", "Si", "Ge", "Ge", "Sn", "Ge", "Ge", "Ge", "Ge", "Ge", "Ge"], "positions_A": [[0.011, -0.02, 0.659], [1.938, -0.017, 2.025], [1.94, 1.929, 3.375], [-0.004, 1.937, 4.716], [-0.004, 0.003, 6.074], [1.943, 0.002, 7.417], [1.942, 1.94, 8.77], [-0.004, 1.938, 10.113], [-0.001, 0.004, 11.468], [1.938, 0.006, 12.819], [1.937, 1.968, 14.148], [0.023, 1.955, 15.524], [0.045, 3.892, 0.677], [1.938, 3.891, 2.066], [1.936, 5.825, 3.401], [-0.004, 5.819, 4.736], [-0.001, 3.874, 6.072], [1.942, 3.877, 7.418], [1.941, 5.819, 8.769], [-0.004, 5.822, 10.116], [-0.014, 3.878, 11.458], [1.938, 3.876, 12.774], [1.938, 5.795, 14.128], [0.023, 5.811, 15.493], [3.877, -0.028, 0.684], [5.828, -0.017, 2.009], [5.825, 1.94, 3.345], [3.888, 1.936, 4.71], [3.886, 0.002, 6.068], [5.818, 0.002, 7.42], [5.818, 1.937, 8.766], [3.884, 1.939, 10.117], [3.88, 0.004, 11.472], [5.819, 0.007, 12.823], [5.819, 1.934, 14.197], [3.854, 1.956, 15.518], [3.844, 3.902, 0.702], [5.829, 3.89, 1.993], [5.827, 5.812, 3.37], [3.888, 5.819, 4.725], [3.883, 3.875, 6.066], [5.818, 3.877, 7.42], [5.818, 5.822, 8.764], [3.884, 5.822, 10.119], [3.892, 3.878, 11.461], [5.82, 3.878, 12.837], [5.818, 5.831, 14.177], [3.854, 5.81, 15.49], [0.125, -0.012, 16.871], [1.941, 7.733, 18.403], [1.936, 1.943, 19.779], [0.004, 1.976, 21.256], [0.089, 0.039, 22.693], [1.987, 0.162, 24.104], [1.986, 1.933, 25.652], [0.09, 1.972, 27.139], [-0.004, 3.901, 16.926], [1.94, 3.92, 18.374], [1.946, 5.828, 19.804], [0.077, 5.803, 21.304], [7.754, 3.861, 22.774], [1.981, 3.734, 24.127], [2.015, 5.846, 25.526], [7.689, 5.787, 27.222], [3.75, -0.01, 16.865], [5.814, -0.027, 18.365], [5.814, 2.019, 19.861], [3.866, 1.977, 21.259], [3.785, 0.056, 22.645], [5.77, 7.749, 24.218], [5.795, 2.015, 25.809], [3.815, 1.955, 27.144], [3.88, 3.898, 16.922], [5.814, 3.913, 18.397], [5.809, 5.749, 19.971], [3.796, 5.802, 21.338], [3.866, 3.842, 22.729], [5.758, 3.872, 24.22], [5.704, 5.717, 25.707], [3.914, 5.773, 27.224], [0.118, 0.11, 28.67], [1.979, 7.745, 30.116], [1.976, 1.889, 31.579], [0.046, 1.943, 33.068], [0.026, 3.767, 28.769], [1.97, 3.876, 30.186], [1.955, 5.85, 31.533], [0.053, 5.806, 33.0], [3.787, 0.033, 28.558], [5.8, 0.053, 30.138], [5.797, 2.017, 31.741], [3.842, 1.945, 33.124], [3.854, 3.816, 28.657], [5.794, 3.806, 30.144], [5.819, 5.724, 31.611], [3.84, 5.807, 33.016]]}, "run_times": ["r²SCAN+rVV10 relaxation of a strained layer in VASP, 2 runs (4 to 32 atoms): 111 to 2,458 s each on 16 vCPUs (AMD EPYC).", "r²SCAN and HSE06 levels of a strained layer in VASP, 2 runs (4 to 32 atoms): 34 to 3,754 s each on 16 vCPUs (Intel Xeon).", "r²SCAN levels of a strained layer, without and with spin–orbit coupling, in VASP, 2 runs (4 to 32 atoms): 35 to 721 s each on 16 vCPUs (Intel Xeon).", "r²SCAN relaxation of the superlattice in VASP (96 atoms): 2,812 s on 60 vCPUs (AMD EPYC)."]}